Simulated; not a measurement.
{"formula": "Er3Cu4Ge4", "space_group": "Immm", "property": "Bader charges", "method": {"name": "r²SCAN, with Bader's analysis of the density", "program": "our DFT code", "known_error": "In our tests on ten compounds of lanthanides with 4f in the core, our DFT code's charge on the lanthanide was 0.03 to 0.08 e higher than VASP's, and no other element's differed by more."}, "notes": ["Sites are numbered by element in the order of the structure's list, and are given only where an element's atoms differ by 0.05 e or more.", "A Bader charge is not an oxidation state: in a salt it's usually smaller, and in an alloy it also counts how the atoms share the space.", "Our own script averages the atoms' charges, and gives any maximum of the density on a bond between two like atoms of a non-metal or metalloid to those atoms.", "Electrons between the atoms, as in an electride, count as an atom's unless the density has a maximum there.", "The remaining notes are on the crystal's structure and ground state.", "Er is calculated as trivalent, with its 4f electrons held in the core, so their moment and levels are left out. Its PAW file is pslibrary's, regenerated with an added f projector that was set by agreement with VASP."], "values": {"mean_charges_e": {"Er": 1.59, "Cu": -0.24, "Ge": -0.95}, "charges_of_unlike_sites_e": {"Ge1": -1.13, "Ge2": -0.77}, "mean_basin_volumes_Å3": {"Er": 15.5, "Cu": 14.3, "Ge": 20.9}}, "structure": {"cell": {"a": 4.14, "b": 6.584, "c": 13.741}, "sites": [["Er", "2a", 0, 0, 0], ["Er", "4j", 0.5, 0, 0.3699], ["Cu", "8l", 0, 0.3101, 0.3307], ["Ge", "4h", 0, 0.1917, 0.5], ["Ge", "4i", 0, 0, 0.2168]], "relaxed_in": "r²SCAN", "starting_structure": "a measured one from the Crystallography Open Database"}, "ground_state": {"method": "r²SCAN", "program": "our DFT code", "energy_above_hull_meV_per_atom": 0, "magnetic_order_without_4f_moments": "none"}, "run_times": {"this_property": ["Our DFT code, r²SCAN single point with Bader charges (11 atoms, 480 k-points): 64 s on 4 vCPUs (AMD EPYC)."]}}